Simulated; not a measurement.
{"formula": "Ce3Ga", "space_group": "Pm-3m", "property": "shifts of the vibrations at Γ with pressure", "method": {"name": "harmonic modes at Γ, from force constants by displacements in r²SCAN, in cells with 2% less and more volume, with the shape and atoms relaxed, in the same magnetic order", "program": "The DFT code, with our own scripts for the modes and their slopes", "known_error": "In our only test on a metal, Sb, the slope was nearly twice the measured one, while in 14 insulators without moments, half of 62 measured slopes, all under 10 cm⁻¹ per GPa, were met within 0.4."}, "notes": ["A Grüneisen parameter is −d ln ν/d ln V, and a slope is that times the frequency over the bulk modulus, both at zero pressure and 0 K.", "In our tests, two codes' Grüneisen parameters differed by up to 0.15 for lines above 170 cm⁻¹, and mostly by up to 0.4 for those from 90 to 150, and none under 90 was compared. For a line near 90 cm⁻¹ that pressure softens fast, they were −5.9 and −4.4.", "In our tests on 20 non-magnetic metals in r²SCAN, 1.5 times the k-points along each axis changed the highest line's Grüneisen parameter by 3% or less in 18, and by 10 and 14% in the other two.", "The k-points can move a metal's low modes far: in our tests a denser mesh raised one by half in one metal, and made a large imaginary one real in another.", "The remaining notes are on the crystal's structure and ground state.", "r²SCAN leaves the 4f electron of trivalent Ce at the Fermi level, which can make an insulator a metal. A partly filled 4f shell has several states in r²SCAN, and a calculation can end in one that is up to 0.1 eV per atom above the lowest.", "r²SCAN can give a metal moments that are too large, or that the real one lacks, and can choose the wrong order."], "caution": "Some of these results are doubtful; see the notes after them.", "structure": {"cell": {"a": 4.7}, "sites": [["Ce", "3c", 0, 0.5, 0.5], ["Ga", "1a", 0, 0, 0]], "relaxed_in": "r²SCAN", "starting_structure": "a calculated one from the Materials Project"}, "values": {"highest_mode_slope_cm-1_per_GPa": 5.4, "highest_mode_gruneisen_parameter": 1.9, "least_gruneisen_parameter_of_modes_from_50_cm-1": -0.2, "modes": [{"frequency_cm-1": 66, "symmetry": "T2u", "allowed_in": "neither Raman nor infrared", "gruneisen_parameter": -0.2, "slope_cm-1_per_GPa": -0.2, "kinetic_energy_and_motion": "Ce 100%"}, {"frequency_cm-1": 85, "symmetry": "T1u", "allowed_in": "infrared", "gruneisen_parameter": -0.2, "slope_cm-1_per_GPa": -0.5, "kinetic_energy_and_motion": "Ce 73%, Ga 27%"}, {"frequency_cm-1": 122, "symmetry": "T1u", "allowed_in": "infrared", "gruneisen_parameter": 1.9, "slope_cm-1_per_GPa": 5.4, "kinetic_energy_and_motion": "Ga 59%, Ce 41%"}], "bulk_modulus_GPa": 42}, "ground_state": {"method": "r²SCAN", "program": "dft", "energy_above_hull_meV_per_atom": 3, "magnetic_order": "ferromagnetic"}, "notes_on_the_results": {"notes": ["If it's really a metal, free electrons largely hide the infrared lines.", "Its harmonic spectrum, by frozen waves, has a mode of 26i cm⁻¹ at R, so the crystal may distort at 0 K, and all of this is for the undistorted structure. r²SCAN can invent an imaginary mode in a magnetic metal: in our test it gave a stable ferromagnet (hcp Co) a large one, in two programs.", "The remaining notes are on the crystal's structure and ground state.", "Learned potentials relaxed some other structures of this formula and put them higher, and DFT didn't calculate them, so one may still be lower."]}, "run_times": {"this_property": ["r²SCAN relaxation in a fixed cell, 3 runs (4 atoms, 2,048 k-points, spin-polarised, 1 step): 23 to 31 s each on 16 vCPUs (AMD EPYC), summing to 81 s.", "r²SCAN finite-difference Γ-point phonons with their ground state, 3 runs (4 atoms, 2,048 k-points, spin-polarised): 1.7 to 2.3 min each on 16 vCPUs (Intel Xeon), summing to 5.7 min.", "Together these used 1.9 vCPU-hours."]}}